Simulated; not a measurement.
{"formula": "BaLu2O4", "space_group": "Pnma", "property": "band gap under pressure", "method": {"name": "r²SCAN, from cells of slightly less and more volume with the shape and atoms relaxed, at 0 K", "program": "dft", "known_error": "In our tests of r²SCAN on nine mostly stiff crystals without moments, the gap's dE/d ln V was on average 1.0 eV from the measured one and its dE/dP 7 meV per GPa, though a soft crystal's error per GPa can be many times that."}, "notes": ["The remaining notes are on the crystal's structure and ground state.", "The gap in r²SCAN is typically 20 to 30% too narrow, by our tests."], "caution": "Some of these results are doubtful; see the notes after them.", "values": {"gap_slope_with_pressure_meV_per_GPa": -6.8, "gap_slope_with_log_volume_eV": 0.91, "least_direct_gap_slope_with_log_volume_eV": 0.91, "hydrostatic_bulk_modulus_GPa": 135}, "structure": {"cell": {"a": 10.3, "b": 3.379, "c": 11.931}, "sites": [["Ba", "4c", 0.2464, 0.25, 0.1499], ["Lu", "4c", 0.0724, 0.25, 0.3897], ["Lu", "4c", 0.0781, 0.25, 0.8922], ["O", "4c", 0.07, 0.25, 0.5738], ["O", "4c", 0.2907, 0.25, 0.8461], ["O", "4c", 0.3865, 0.25, 0.5179], ["O", "4c", 0.4805, 0.25, 0.2825]], "relaxed_in": "r²SCAN", "starting_structure": "a calculated one from the Materials Project"}, "ground_state": {"method": "r²SCAN", "program": "dft", "energy_above_hull_meV_per_atom": 0, "band_gap_eV": 3.54, "magnetic_order": "none"}, "notes_on_the_results": {"notes": ["With 2% less and more volume (steps of 0.02 in ln V), and the shape and atoms relaxed, the pressure changes by +2.81 and −2.58 GPa, which is a bulk modulus of 135 GPa. Each 1% of volume changes a by 0.39%, b by 0.28% and c by 0.33%.", "The r²SCAN gap changes by −20 meV when squeezed and by +17 meV when stretched, so dE/d ln V is 0.91 eV and dE/dP is −6.8 meV per GPa.", "The gap stays direct, so the least direct gap has nearly the same slope.", "A slope of under 1 eV in the volume is within the method's error, so even its sign is unsure.", "The remaining notes are on the crystal's structure and ground state.", "Learned potentials relaxed some other structures of this formula and put them higher, and DFT didn't calculate them, so one may still be lower."]}, "run_times": {"this_property": ["r²SCAN relaxation in a fixed cell, 6 runs (28 atoms, 96 k-points): from 36 s (1 step) to 3.5 min (6 steps) on 16 vCPUs, summing to 12 min.", "r²SCAN single point with band energies, 3 runs (28 atoms, 24 k-points, bands at 36 k-points): 14 to 35 s each on 16 vCPUs, summing to 82 s.", "Together these used 3.5 vCPU-hours."]}}